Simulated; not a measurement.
{"formula": "MgAu5Ge", "space_group": "P4/mmm", "property": "Bader charges", "method": {"name": "r²SCAN, with Bader's analysis of the density", "program": "our DFT code", "known_error": "In our tests on over 100 crystals, our DFT code's and VASP's mean charges of an element differed by 0.01 e in the median, and by about 0.3 e at most, in perchlorates, where our DFT code's match a calculation with all the electrons."}, "notes": ["A Bader charge is not an oxidation state: in a salt it's usually smaller, and in an alloy it also counts how the atoms share the space.", "Our own script averages the atoms' charges, and gives any maximum of the density on a bond between two like atoms of a non-metal or metalloid to those atoms.", "Electrons between the atoms, as in an electride, count as an atom's unless the density has a maximum there.", "The values leave out spin–orbit coupling."], "values": {"mean_charges_e": {"Mg": 1.65, "Au": -0.44, "Ge": 0.54}, "mean_basin_volumes_Å3": {"Mg": 5.7, "Au": 21.7, "Ge": 13.9}}, "structure": {"cell": {"a": 4.224, "c": 7.177}, "sites": [["Mg", "1a", 0, 0, 0], ["Au", "1c", 0.5, 0.5, 0], ["Au", "4i", 0, 0.5, 0.2768], ["Ge", "1b", 0, 0, 0.5]], "relaxed_in": "r²SCAN", "starting_structure": "a calculated one from the Alexandria database"}, "ground_state": {"method": "r²SCAN", "program": "our DFT code", "energy_above_hull_meV_per_atom": 101, "magnetic_order": "none"}, "run_times": {"this_property": ["Our DFT code, r²SCAN single point with Bader charges (7 atoms, 720 k-points): 30 s on 4 vCPUs (Intel Xeon)."]}}